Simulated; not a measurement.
{"formula": "CsNa2Cl3·2H2O", "space_group": "C2/c", "property": "lattice thermal conductivity", "of": {"temperature_K": 600}, "method": {"name": "the phonons' Boltzmann equation with three-phonon, four-phonon and isotope scattering, and wave-like tunnelling between branches, on forces from r²SCAN", "program": "The DFT code, phono3py 4.13 and FourPhonon 1.3, with our own scripts for the force constants", "known_error": "In our tests near 300 K, some in PBEsol, crystals that were too anharmonic for this method or had imaginary modes came out at 0.3 to 4 times the measured value."}, "notes": ["Wavevectors q are in the reciprocal axes of the conventional cell.", "The remaining notes are on the crystal's structure and ground state.", "The gap in r²SCAN is typically 20 to 30% too narrow, by our tests."], "caution": "Some of these results are doubtful; see the notes after them.", "values": {"conductivity_W_per_m_K": null}, "structure": {"cell": {"a": 17.054, "b": 5.806, "c": 10.627, "beta": 127.33}, "sites": [["Cs", "4c", 0.25, 0.25, 0], ["Na", "4a", 0, 0, 0], ["Na", "4e", 0, 0.335, 0.25], ["O", "8f", 0.1071, 0.2962, 0.1811], ["H", "8f", 0.1133, 0.4348, 0.1353], ["H", "8f", 0.1755, 0.251, 0.261], ["Cl", "4e", 0, 0.8199, 0.25], ["Cl", "8f", 0.1584, 0.2677, 0.5736]], "relaxed_in": "r²SCAN", "starting_structure": "a measured one from the Crystallography Open Database"}, "ground_state": {"method": "r²SCAN", "program": "dft", "energy_above_hull_meV_per_atom": 0, "magnetic_order": "none"}, "notes_on_the_results": {"notes": ["The conductivity isn't settled, since in displacements as large as thermal motion's at 600 K the cubic forces are 34.1% of the harmonic ones, and we trust force constants of the lattice at rest only up to 30%. The fitted force constants give no imaginary phonon.", "Its phonons' widths are on average 36.9% of their frequencies, counting none as over 100%, where we trust this perturbation theory only up to 8%. Without four-phonon scattering, whose calculated rates are unsure once they are so high, the mean width would be 8.9%. The solution itself came to 1.24 W/(m K), as a mean over directions. That and the figures below may be far off, and count as no values. In our tests, crystals that were too anharmonic mostly came out at 0.4 to 0.9 times their measured conductivities, but CuI at 4 times. The force constants were fitted to the forces in 70 randomly displaced supercells, with Born charges found by perturbation theory with r²SCAN.", "By direction, the solution came to 1.20 W/(m K) along a, 1.32 along b and 0.79 along c, and its principal values are 0.77, 1.32 and 1.65. The lowest lies 8° from c.", "The heat capacity is 1.94 MJ/(m³ K). In displacements as large as classical thermal motion's, the cubic forces are 34% of the harmonic ones. The strongest bonds set that figure, which says little of a loosely held atom. Over all the modes, most of which carry little heat, the phonons' widths are on average 36.9% of their frequencies, and would be 8.9% without four-phonon scattering. Four-phonon collisions make 45% of the scattering of those that carry the heat.", "Half of the heat is carried by phonons below 33 cm⁻¹, and nine tenths below 134, in a spectrum that reaches 3579 and whose widest gap runs from 1667 to 3450. Half is carried by free paths of over 2.8 nm, in modes that hold 0.40% of the heat capacity. Half is carried by phonons that are faster than 1.7 km/s, and half by those that live longer than 1.4 ps. These medians follow whichever modes still carry the heat, so more scattering can raise them. Those figures are of the mean over directions. In the worst one, half of the heat is carried by modes that hold 0.33% of the heat capacity, and the carriers' velocities have a median component that way of 1.1 km/s, and their lifetimes a median of 1.4 ps. In the best, those are 0.28%, 1.4 km/s and 1.1 ps.", "By frequency, in steps of 20 cm⁻¹ from zero, the shares of the heat are 25, 38, 10, 6, 5, 4, 3, 2 and 2%, with 5% above 180. By branch, counted from the lowest at each wavevector, the first 6 carry 23, 16, 25, 2, 3 and 3%, and the other 66 together 28%.", "These are the 8 modes with the largest shares of the heat on this mesh of 270 wavevectors, each with its number of equivalent wavevectors, its frequency, speed and lifetime, and their joint share: branch 3 at q = (1/3, 0, 0), ×2, 36 cm⁻¹, 4.0 km/s, 2.9 ps, 5.0%; branch 1 at q = (0, 0, 1/5), ×2, 15 cm⁻¹, 1.9 km/s, 9.9 ps, 3.8%; branch 3 at q = (0, 0, 1/5), ×2, 27 cm⁻¹, 3.4 km/s, 2.7 ps, 3.4%; branch 3 at q = (0, 1/9, 0), ×2, 23 cm⁻¹, 3.3 km/s, 3.2 ps, 3.3%; branch 1 at q = (0, 1/9, 0), ×2, 12 cm⁻¹, 1.9 km/s, 10 ps, 3.2%; branch 3 at q = (1/3, 0, −1/5), ×2, 24 cm⁻¹, 3.2 km/s, 3.0 ps, 3.2%; branch 3 at q = (0, 1/9, 1/5), ×4, 33 cm⁻¹, 2.5 km/s, 2.5 ps, 2.9%; branch 1 at q = (1/3, 0, −1/5), ×2, 15 cm⁻¹, 2.1 km/s, 6.0 ps, 2.8%. The modes nearest Γ also stand for the longer waves that the mesh misses, so their shares, and those of the lowest frequencies, depend on the mesh. The four-phonon rates are sampled at random, so the lifetime and share of a mode that is scattered mostly that way can be far off.", "It would be 12% higher without four-phonon scattering, the same with one isotope of each element, and the same by relaxation times, which treat every collision as resisting the flow. Tunnelling between modes gives 90% of it, or 1.1 W/(m K), which is left out of the shares of the heat above. In grains of 100 nm, whose walls scatter every phonon, it is 1.24 W/(m K), or 100% as much. That includes 1.1 W/(m K) of tunnelling, which was calculated again with the walls' scattering added to the modes' widths. Of the heat in those grains, tunnelling aside, half is carried below 34 cm⁻¹ and nine tenths below 138, and the lowest three branches carry 62%. With tunnelling, the conductivity within such a grain is 1.19 W/(m K) along a, 1.31 along b and 0.78 along c. Tunnelling isn't calculated again for the mean values without four-phonon scattering and with one isotope of each element, but is held at 1.1 W/(m K).", "By the fitted force constants, the lowest optical mode at Γ is 41 cm⁻¹, with 84% of its kinetic energy on Cs; and the lowest mode of the waves that double the cell, at the zone-boundary point q = (1, 0, 0), is 32 cm⁻¹, moving the atoms mostly along c, with 97% of its kinetic energy on Cs. Under 40 cm⁻¹ the fit can be off by tens of cm⁻¹, and can hide a weak instability. A mode can be low because its atoms are heavy, so these shares needn't show which atom is held most loosely.", "At 600 K its phonons are strongly damped. Heat then also shifts their frequencies, which is left out, and can change the value by a third or more. The widths and the four-phonon share may be too high, and the conductivity too low, since the crystal has stiff bonds, with phonons up to 3579 cm⁻¹, and where such bonds swing, as in a molecular ion, this method can overstate four-phonon scattering. Hydrogen's zero-point motion is large, and its effect on the force constants is left out. In our test, r²SCAN gave LiH 1.5 times its measured conductivity, and NaH 3 times a pressed pellet's.", "A separate calculation of its harmonic spectrum, by frozen waves, found no imaginary mode at its own wavevectors."]}, "run_times": {"this_property": ["Drawing of randomly displaced supercells: 2 s on 4 vCPUs (AMD EPYC).", "r²SCAN single point, 6 runs (72 atoms, 2 k-points): 11 to 14 s each on 4 vCPUs (AMD EPYC), summing to 73 s.", "r²SCAN single point, 68 runs: from 4 s (96 atoms, 2 k-points) to 16 s (120 atoms, 4 k-points) on 16 vCPUs (AMD EPYC), summing to 12 min.", "r²SCAN DFPT permittivity and Born charges with their ground state (24 atoms, 24 k-points, further k-points of its own for the field's response): 22 s on 16 vCPUs (AMD EPYC).", "phono3py and FourPhonon, phonon Boltzmann transport with three-phonon scattering and randomly sampled four-phonon processes, after a fit of force constants to given forces (24 atoms, 270 three-phonon q-points): 7.3 min on 16 vCPUs (AMD EPYC).", "Together these used 5.2 vCPU-hours."]}}